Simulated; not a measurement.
{"formula": "BaBi2CoO2(PO4)2", "space_group": "P2_1/c", "property": "electric field gradients and quadrupole couplings", "method": {"name": "r²SCAN+U (U = 2.3 eV on Co)", "program": "dft", "known_error": "In our tests on 74 crystals, none a known magnet or with a U, 83 quadrupole couplings lay typically 10% from the measured ones, but small ones can be far off, and in four salts with nearly degenerate d orbitals Fe's Mössbauer splittings were mostly 1.6 to 3 times too large."}, "notes": ["The gradients are for atoms at rest. Vzz is the tensor's principal value of largest size. A coupling is the size of eQVzz/h, for the isotope's tabulated quadrupole moment Q (Stone, IAEA, INDC(NDS)-0833, 2021, and for Bi arXiv:2503.19488). A site's number counts its element's sites in the structure's order. The gradients are calculated with harder PAW data than usual, which can change the gradients at elements other than Bi by about a tenth.", "Spin–orbit coupling is left out, which can move the gradients at and beside Bi. In our tests it moved some heavy elements' by next to nothing, and Bi's in Bi₂Se₃ by over half.", "The gradients are those of the magnetic state, whose order, uneven filling of the orbitals or slight distortion can give a site a gradient or an asymmetry that the structure's symmetry forbids. Where it makes a site's atoms differ, the largest is given. An NQR line leaves out the hyperfine field of that order, which would split it.", "The remaining notes are on the crystal's structure and ground state.", "In our tests on oxides, the gap in r²SCAN with a U missed measured ones by 0.5 eV on average, and was about as often too wide as too narrow.", "With spin–orbit coupling a gap in r²SCAN+U is usually too narrow, so it needn't be nearer the real one than the gap without.", "r²SCAN+U can choose the wrong magnetic order, or give one to a crystal that really has none."], "caution": "The crystal's structure or ground state is in some doubt; see the notes after the results.", "values": {"sites": {"Ba": {"Vzz_1e21_V_per_m2": -7.89, "asymmetry": 0.27, "isotope": "137Ba", "quadrupole_coupling_size_MHz": 45.1, "highest_NQR_line_MHz": 22.8}, "Bi1": {"Vzz_1e21_V_per_m2": -19.3, "asymmetry": 0.5, "Vzz_axis": "at 60° to its shortest bond (to O)", "isotope": "209Bi", "quadrupole_coupling_size_MHz": 197, "highest_NQR_line_MHz": 32.1}, "Bi2": {"Vzz_1e21_V_per_m2": -30.6, "asymmetry": 0.2, "Vzz_axis": "at 62° to its shortest bond (to O)", "isotope": "209Bi", "quadrupole_coupling_size_MHz": 312, "highest_NQR_line_MHz": 51.8}, "Co": {"Vzz_1e21_V_per_m2": 9.85, "asymmetry": 0.2, "isotope": "59Co", "quadrupole_coupling_size_MHz": 100, "highest_NQR_line_MHz": 21.3}, "P1": {"Vzz_1e21_V_per_m2": -2.81, "asymmetry": 0.37}, "P2": {"Vzz_1e21_V_per_m2": 1.13, "asymmetry": 0.43}, "O1": {"Vzz_1e21_V_per_m2": 7.78, "asymmetry": 0.25, "isotope": "17O", "quadrupole_coupling_size_MHz": 4.82, "highest_NQR_line_MHz": 1.43}, "O2": {"Vzz_1e21_V_per_m2": 7.26, "asymmetry": 0.48, "isotope": "17O", "quadrupole_coupling_size_MHz": 4.49, "highest_NQR_line_MHz": 1.29}, "O3": {"Vzz_1e21_V_per_m2": 7.34, "asymmetry": 0.44, "isotope": "17O", "quadrupole_coupling_size_MHz": 4.54, "highest_NQR_line_MHz": 1.31}, "O4": {"Vzz_1e21_V_per_m2": 8.89, "asymmetry": 0.2, "isotope": "17O", "quadrupole_coupling_size_MHz": 5.5, "highest_NQR_line_MHz": 1.64}, "O5": {"Vzz_1e21_V_per_m2": 9.44, "asymmetry": 0.39, "isotope": "17O", "quadrupole_coupling_size_MHz": 5.84, "highest_NQR_line_MHz": 1.7}, "O6": {"Vzz_1e21_V_per_m2": 8.83, "asymmetry": 0.34, "isotope": "17O", "quadrupole_coupling_size_MHz": 5.47, "highest_NQR_line_MHz": 1.6}, "O7": {"Vzz_1e21_V_per_m2": 8.72, "asymmetry": 0.21, "isotope": "17O", "quadrupole_coupling_size_MHz": 5.4, "highest_NQR_line_MHz": 1.61}, "O8": {"Vzz_1e21_V_per_m2": -4.08, "asymmetry": 0.18, "isotope": "17O", "quadrupole_coupling_size_MHz": 2.53, "highest_NQR_line_MHz": 0.753}, "O9": {"Vzz_1e21_V_per_m2": -3.44, "asymmetry": 0.57, "isotope": "17O", "quadrupole_coupling_size_MHz": 2.13, "highest_NQR_line_MHz": 0.604}, "O10": {"Vzz_1e21_V_per_m2": 9.33, "asymmetry": 0.14, "isotope": "17O", "quadrupole_coupling_size_MHz": 5.77, "highest_NQR_line_MHz": 1.73}}}, "structure": {"cell": {"a": 12.096, "b": 5.46, "c": 13.83, "beta": 105.07}, "sites": [["Ba", "4e", 0.1096, 0.1863, 0.3736], ["Bi", "4e", 0.2318, 0.7354, 0.1574], ["Bi", "4e", 0.4672, 0.2088, 0.3211], ["Co", "4e", 0.3592, 0.2448, 0.0725], ["P", "4e", 0.0774, 0.2282, 0.1164], ["P", "4e", 0.3422, 0.7314, 0.4216], ["O", "4e", 0.036, 0.7319, 0.9599], ["O", "4e", 0.0767, 0.5095, 0.6776], ["O", "4e", 0.1021, 0.0578, 0.6946], ["O", "4e", 0.1805, 0.2145, 0.0696], ["O", "4e", 0.2591, 0.684, 0.8212], ["O", "4e", 0.3166, 0.0371, 0.9423], ["O", "4e", 0.3185, 0.597, 0.0028], ["O", "4e", 0.3883, 0.0266, 0.7003], ["O", "4e", 0.3941, 0.5242, 0.6842], ["O", "4e", 0.4657, 0.7386, 0.9147]], "relaxed_in": "r²SCAN+U (U = 2.3 eV on Co)", "starting_structure": "a calculated one from the Open Quantum Materials Database"}, "ground_state": {"method": "r²SCAN+U", "program": "dft", "energy_above_hull_meV_per_atom": 0, "magnetic_order": "ferromagnetic", "kind_of_order_is_decided_in_this_method": false}, "notes_on_the_results": {"notes": ["By Löwdin's projections, Bi1's p orbital along the axis of Vzz holds 0.53 electrons, and the two across it 0.48 each on average; Bi2's p orbital along the axis of Vzz holds 0.64 electrons, and the two across it 0.51 each on average. These counts move charge from anions to cations, so they compare only between sites with like neighbours, and to about 0.03 electron. In our tests an imbalance of under 0.2 electron followed the gradient poorly.", "The remaining notes are on the crystal's structure and ground state.", "The magnetic order is undecided, since the lowest states are too close to rank with confidence.", "The gap depends on the order: in r²SCAN+U and on the same k-points, another state, with opposed spins and no net moment, has a gap that is 0.08 eV wider.", "The electrons with a U may settle in several states, and this is the lowest that a search found in this cell.", "The ground state's band edges weren't searched for again with spin–orbit coupling, so its gap with that may be too wide."]}, "run_times": {"this_property": ["r²SCAN+U single point with electric field gradients (64 atoms, 48 k-points, spin-polarised, 800 eV cutoff): 8.4 min on 32 vCPUs (Intel Xeon).", "r²SCAN+U single point (64 atoms, 48 k-points, spin-polarised): 2.4 min on 16 vCPUs (AMD EPYC).", "Together these used 5.1 vCPU-hours."]}}